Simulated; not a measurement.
{"reaction": "Cu(hfac)2 → Cu(hfac) + hfac", "what": "Loss of hfac from bis(hexafluoroacetylacetonato)copper as a radical, in the gas", "ligands": {"hfac": "hexafluoroacetylacetonato"}, "about": "Each species is calculated as one uncharged molecule in vacuum, in its lowest form found, whatever its form in a real solid, liquid or vapour. Molecules are chosen to fill series, and some have never been made.", "series": ["Loss of hfac from M(hfac)2 as a radical, in the gas", "Loss of X from CuX2 as a radical, in the gas"], "method": {"program": "The DFT code, in Gaussian basis sets, with all electrons and scalar relativity (X2C).", "structures": "Shapes, conformers and spins were searched with the learned potential OrbMol-v2. The lowest few of each spin were then relaxed in PBE0-D3(BJ), which also gave the harmonic vibrations. That used x2c-TZVPPall on C and H, and the energies' basis on other atoms.", "energies": "Single points on those structures, each with a search for lower electronic states, in x2c-TZVPPall (quadruple zeta from K on) with added diffuse functions, and with no counterpoise correction. Open shells are unrestricted, and so is a singlet where that lowers it. Each species has the spin that is lowest in ωB97M-V, which is the main method. ωB97M(2) is a double hybrid. Its second-order term can fail badly for a partly filled d shell, above all in the first row.", "thermal_terms": "An ideal gas at 1 bar, of rigid rotors with PBE0-D3(BJ)'s unscaled harmonic vibrations. The entropy of modes under about 100 cm⁻¹ is damped by Grimme's formula. Only one conformer counts, so entropies and free energies of floppy molecules are rough. All the methods share these terms, and the spin–orbit shift.", "charges_and_bond_orders": "Intrinsic charges and spin populations come from the DFT code's own form of intrinsic atomic orbitals, and bond orders are Wiberg–Mayer indices in similar orbitals.", "spin_orbit_coupling": "Only degenerate radicals' first-order lowering is counted, from their PBE0 orbitals, or for a free atom from the DFT code's built-in PBE atom."}, "check_against_measurements": "This reaction counts as unchecked, as the check had too few cases like it. On 30 measured transition metals' bond enthalpies (nearly all to F, Cl or methyl, and none of them to Zr or Hf), ωB97M-V is off by a mean of 18 kJ/mol (4.8%), and passes the marks that were set beforehand.", "check_of_the_search": "Of 139 random reactions that were searched again, with 2.5 times the effort and other random starts, 0 of 263 species and 2 of 32 saddles came out over 4 kJ/mol lower. The largest fall in a barrier was 41 kJ/mol (13%). The reaction enthalpies moved by a mean of 0.1 kJ/mol (0.04%). That leaves out 1 whose repeat hadn't ended.", "products_less_reactants": {"enthalpy_at_298_K_kJ_per_mol": {"ωB97M-V": 304.7, "PBE0-D3(BJ)": 319.4, "r²SCAN-D4": 347.7, "ωB97M(2)": 288.2}, "agreement": "The 4 values agree on its sign. They span 60 kJ/mol, or 20% of ωB97M-V's.", "its_parts_kJ_per_mol": {"ωB97M-V electronic energy": 316.8, "spin–orbit shift": 0.0, "PBE0-D3(BJ) zero-point energy": -12.7, "heating to 298 K": 0.7}, "PBE0-D3(BJ)_entropy_at_298_K_J_per_mol_K": 221, "ωB97M-V_Gibbs_energy_at_1_bar_kJ_per_mol": {"298 K": 239, "500 K": 191, "700 K": 144}, "D3(BJ)_dispersion's_part_of_PBE0's_value_kJ_per_mol": 11.7}, "the_broken_bond_in_PBE0-D3(BJ)": {"ligand": "hfac", "binds": "by 2 of its 2 possible donor atoms", "distances_Å": {"Cu–O": [1.911, 1.911]}, "sum_of_those_bonds'_orders": 0.57, "ligand's_intrinsic_charge_e": -0.65, "ligand's_Bader_charge_e": -0.64, "electronic_energy_to_part_the_unrelaxed_fragments_kJ_per_mol": 385, "their_relaxation_afterwards_kJ_per_mol": {"the rest": -19, "the ligand": -34}}, "ceilings_on_the_rate": {"method": "A rough ceiling, as no path was searched: the equilibrium constant, times the rate at which the two products would rejoin if every collision of hard spheres 5 Å across did so, and at most kT/h. A barrier to rejoining, a change of spin or the need to line up makes the real rate lower, perhaps by powers of ten. It's the forward rate alone, in the high-pressure limit, so a small molecule at a reactor's pressure can be far slower, and a surface far faster. The rates aren't checked against measurements, and an error of 10 kJ/mol changes one 8-fold at 300 °C. The methods share their entropies, whose error can be tenfold too, and isn't in the spread.", "200 °C": {"log10_of_the_rate_per_s": {"ωB97M-V": -12.3, "PBE0-D3(BJ)": -13.9, "r²SCAN-D4": -17.0, "ωB97M(2)": -10.4}, "spread_across_methods_in_powers_of_ten": 6.6, "in_ωB97M-V": {"set_by": "the products' parting", "ΔH_kJ_per_mol": 303, "log10_of_the_prefactor_of_exp(−ΔH/RT)_per_s": 21.2}}, "300 °C": {"log10_of_the_rate_per_s": {"ωB97M-V": -6.3, "PBE0-D3(BJ)": -7.7, "r²SCAN-D4": -10.3, "ωB97M(2)": -4.8}, "spread_across_methods_in_powers_of_ten": 5.4, "in_ωB97M-V": {"set_by": "the products' parting", "ΔH_kJ_per_mol": 302, "log10_of_the_prefactor_of_exp(−ΔH/RT)_per_s": 21.2}}, "400 °C": {"log10_of_the_rate_per_s": {"ωB97M-V": -2.2, "PBE0-D3(BJ)": -3.3, "r²SCAN-D4": -5.5, "ωB97M(2)": -0.9}, "spread_across_methods_in_powers_of_ten": 4.6, "in_ωB97M-V": {"set_by": "the products' parting", "ΔH_kJ_per_mol": 301, "log10_of_the_prefactor_of_exp(−ΔH/RT)_per_s": 21.2}}}, "species": [{"species": "Cu(hfac)2", "name": "bis(hexafluoroacetylacetonato)copper", "formula": "C10H2CuF12O4", "spin": "doublet", "⟨S²⟩_in_ωB97M-V": 0.752, "starts_relaxed": {"by the learned potential": 32, "by DFT, until clearly higher": 3}, "in_PBE0-D3(BJ)": {"bonds_to_the_centre": [{"ligand": "hfac", "count": 2, "binds": "by 2 of its 2 possible donor atoms", "distances_Å": {"Cu–O": [1.911, 1.911]}, "sum_of_those_bonds'_orders": 0.57, "ligand's_intrinsic_charge_e": -0.65}], "angles_degrees": {"O–Cu–O": [88, 92, 180]}, "centre's_charge_e": {"intrinsic": 1.3, "Bader": 1.28}, "centre's_intrinsic_spin_population": 0.69, "dipole_moment_D": 0.0, "highest_filled_level_eV": -8.12, "orbital_gap_eV": 4.75, "zero_point_energy_kJ_per_mol": 356.3, "entropy_at_298_K_J_per_mol_K": 715, "strongest_harmonic_infrared_bands_[cm⁻¹,km/mol]": [[1210, 984], [1241, 1064], [1278, 992], [1544, 457], [1695, 914]], "atoms_Å": "Cu 0.000 0.000 0.000; F -4.083 0.691 1.952; C -4.118 0.530 0.632; F -5.036 1.362 0.139; F -4.506 -0.715 0.370; C -2.723 0.782 0.035; O -1.848 0.007 0.487; C -2.563 1.794 -0.903; C -1.314 2.043 -1.458; C -1.168 3.169 -2.495; F -0.293 4.074 -2.063; F -0.723 2.670 -3.646; F -2.323 3.790 -2.732; O -0.235 1.451 -1.221; H -3.410 2.387 -1.202; F 0.293 -4.092 2.025; C 1.162 -3.189 2.472; F 2.317 -3.809 2.710; F 0.708 -2.704 3.625; C 1.311 -2.052 1.448; O 0.232 -1.460 1.210; C 2.563 -1.794 0.903; C 2.726 -0.773 -0.025; C 4.124 -0.511 -0.609; F 5.040 -1.346 -0.119; F 4.507 0.732 -0.328; F 4.098 -0.655 -1.931; O 1.851 0.003 -0.475; H 3.410 -2.388 1.201"}}, {"species": "Cu(hfac)", "name": "(hexafluoroacetylacetonato)copper", "formula": "C5HCuF6O2", "spin": "singlet", "spins_tried": ["singlet", "triplet"], "starts_relaxed": {"by the learned potential": 30, "by DFT, until clearly higher": 4}, "in_PBE0-D3(BJ)": {"bonds_to_the_centre": [{"ligand": "hfac", "count": 1, "binds": "by 2 of its 2 possible donor atoms", "distances_Å": {"Cu–O": [1.897, 1.897]}, "sum_of_those_bonds'_orders": 0.55, "ligand's_intrinsic_charge_e": -0.76}], "angles_degrees": {"O–Cu–O": [110]}, "centre's_charge_e": {"intrinsic": 0.76, "Bader": 0.74}, "dipole_moment_D": 2.57, "highest_filled_level_eV": -7.0, "orbital_gap_eV": 4.3, "zero_point_energy_kJ_per_mol": 176.5, "entropy_at_298_K_J_per_mol_K": 475, "strongest_harmonic_infrared_bands_[cm⁻¹,km/mol]": [[1197, 508], [1225, 279], [1237, 415], [1288, 374], [1522, 434]], "atoms_Å": "Cu 0.000 0.000 0.000; F -2.976 2.127 3.443; C -1.777 1.558 3.316; F -1.729 0.519 4.149; F -0.861 2.445 3.707; C -1.475 1.092 1.879; O -0.338 0.563 1.779; C -2.459 1.305 0.907; C -2.400 0.966 -0.449; C -3.621 1.309 -1.325; F -4.114 0.197 -1.870; F -3.256 2.127 -2.312; F -4.604 1.901 -0.646; O -1.486 0.406 -1.107; H -3.364 1.785 1.241"}}, {"species": "hfac", "name": "the neutral radical of the hexafluoroacetylacetonato ligand", "formula": "C5HF6O2", "smiles": "[O]C(=CC(=O)C(F)(F)F)C(F)(F)F", "spin": "doublet", "⟨S²⟩_in_ωB97M-V": 0.775}], "run_times": ["search over shapes, conformers and spins, with the learned potential OrbMol-v2, 3 runs (14 to 29 atoms): 67 to 152 s each on 4 vCPUs (AMD EPYC).", "PBE0-D3(BJ) relaxations and vibrations, in the DFT code (29 atoms): 4,206 s on 16 vCPUs (AMD EPYC).", "single points in four functionals, with PBE0's charges and bond orders, in the DFT code (29 atoms): 487 s on 16 vCPUs (AMD EPYC).", "PBE0-D3(BJ) relaxations and vibrations, in the DFT code, 2 runs (14 to 15 atoms): 222 to 491 s each on 8 vCPUs (AMD EPYC).", "single points in four functionals, with PBE0's charges and bond orders, in the DFT code, 2 runs (14 to 15 atoms): 73 to 517 s each on 8 vCPUs (AMD EPYC).", "PBE0-D3(BJ) single points of the two unrelaxed fragments, in the DFT code (15 atoms): 51 s on 16 vCPUs (AMD EPYC)."]}